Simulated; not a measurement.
{"formula": "CsZn4As2P", "space_group": "P4/mmm", "property": "band gap", "method": {"name": "HSE06, without phonons or spin–orbit coupling, but for the values that name the coupling", "program": "dft", "known_error": "In our tests on 27 semiconductors to which it gave under 1 eV, HSE06 missed the measured gap by 0.2 eV on average."}, "notes": ["The change that spin–orbit coupling makes to the gap is from HSE06 made self-consistent with it.", "In our tests on 16 gaps under 4 eV, HSE06 with the coupling was 0.2 eV narrower than measured on average, and it can be 1 eV narrower in an ionic crystal."], "values": {"band_gap_eV": 0.5, "gap_type": "direct", "valence_top_at": "Γ", "conduction_bottom_at": "Γ", "least_direct_gap_eV": 0.5, "band_gap_with_spin_orbit_eV": 0.42, "least_direct_gap_with_spin_orbit_eV": 0.42}, "structure": {"cell": {"a": 4.131, "c": 10.577}, "sites": [["Cs", "1a", 0, 0, 0], ["Zn", "4i", 0, 0.5, 0.3533], ["As", "2h", 0.5, 0.5, 0.2238], ["P", "1b", 0, 0, 0.5]], "relaxed_in": "r²SCAN", "starting_structure": "a calculated one, made by putting other elements into a structure from the Materials Project or the Crystallography Open Database and relaxing it with the learned potential PET-OMat"}, "ground_state": {"method": "r²SCAN", "program": "dft", "energy_above_hull_meV_per_atom": 0, "band_gap_eV": 0.06, "magnetic_order": "none"}, "run_times": {"this_property": ["HSE06 single point with band energies, 6 runs (8 atoms, 147 k-points): from 17 s (bands at 1 k-point) to 27 s (bands at 9 k-points) on 16 vCPUs (AMD EPYC), summing to 2.1 min.", "r²SCAN+SOC single point with band energies (8 atoms, 144 k-points, with a search for the band edges over many further k-points): 9 s on 16 vCPUs (AMD EPYC).", "HSE06+SOC single point (8 atoms, 147 k-points): 97 s on 16 vCPUs (AMD EPYC).", "HSE06+SOC single point with band energies, 3 runs (8 atoms, 147 k-points): from 1.7 min (bands at 9 k-points) to 3.1 min (bands at 6 k-points) on 32 vCPUs, summing to 6.8 min.", "Together these used 4.6 vCPU-hours."]}}